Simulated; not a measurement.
{"material": "amorphous In₅₈Si₂₅Mg₁₇ oxide", "nominal_atomic_percent": {"In": 22.83, "Mg": 6.69, "O": 60.63, "Si": 9.84}, "how_its_cells_were_made": "The learned potential PET-MAD-S 1.6 cooled 6 melts of about 101 atoms (starting temperature 3500 to 4200 K) at 78 to 92 K/ps, with its pressure corrected to DFT's, to 45% of their starting temperature, and then to 300 K in a few ps. VASP, in r²SCAN+rVV10 without spin, then relaxed each glass's atoms and volume at 0 K. Springs kept the hot anions from pairing. So fast a quench leaves more disorder than a real glass has, and the composition may really crystallise or unmix.", "cell": "Number 6 of 6. One cell's values scatter about the glass's.", "atoms_in_the_cell": {"In": 22, "Mg": 7, "O": 60, "Si": 10}, "structure": {"method": "A learned potential's quench, last relaxed in r²SCAN+rVV10 by our DFT code.", "cubic_cell_side_angstrom": 10.692, "positions_angstrom": {"In": [[10.52, 5.7, 9.49], [8.1, 3.35, 5.61], [1.27, 1.06, 0.76], [3.65, 4.17, 1.94], [10.0, 0.52, 8.45], [0.75, 5.8, 1.85], [4.3, 7.32, 8.17], [6.61, 6.6, 10.62], [0.45, 3.23, 3.85], [7.99, 8.35, 8.42], [9.49, 8.62, 0.79], [7.68, 4.97, 8.18], [5.08, 3.38, 8.99], [4.72, 2.45, 6.07], [7.07, 0.04, 10.61], [10.38, 6.05, 5.69], [6.95, 9.28, 3.45], [1.74, 3.3, 7.08], [2.75, 0.93, 3.84], [2.73, 0.18, 7.78], [6.95, 3.98, 1.29], [8.97, 1.05, 2.75]], "Mg": [[1.64, 8.25, 4.98], [10.41, 1.4, 5.91], [1.83, 8.96, 10.35], [4.19, 1.27, 0.24], [5.41, 6.45, 3.05], [6.58, 7.05, 5.93], [7.12, 1.35, 7.82]], "O": [[1.78, 4.29, 2.83], [4.89, 7.79, 10.34], [2.24, 9.65, 3.66], [9.35, 2.27, 4.39], [4.0, 5.28, 8.9], [2.51, 5.57, 0.53], [7.11, 6.6, 4.01], [2.58, 0.14, 9.94], [4.62, 9.43, 7.6], [8.29, 5.35, 6.23], [10.36, 8.06, 5.06], [0.98, 1.4, 7.6], [2.33, 7.73, 8.91], [1.98, 6.37, 5.46], [8.46, 2.63, 0.93], [1.76, 9.08, 6.81], [6.58, 4.57, 9.92], [8.63, 8.04, 2.6], [7.98, 5.81, 1.54], [6.75, 0.7, 2.98], [8.11, 8.38, 6.34], [8.05, 10.48, 8.73], [9.73, 5.66, 3.51], [0.17, 7.15, 0.31], [6.4, 6.95, 8.03], [10.44, 1.73, 10.19], [3.35, 4.13, 5.98], [4.0, 5.45, 3.81], [5.55, 8.23, 2.22], [8.82, 1.97, 7.08], [0.27, 1.57, 2.48], [4.54, 6.55, 6.12], [3.62, 2.21, 7.82], [0.12, 6.93, 7.66], [10.01, 10.26, 6.49], [0.21, 9.24, 9.03], [7.55, 8.53, 10.53], [4.57, 2.06, 4.06], [6.05, 0.69, 6.35], [8.61, 6.52, 9.29], [5.96, 1.55, 9.59], [10.58, 4.26, 0.6], [1.5, 4.5, 8.9], [1.41, 7.45, 2.92], [0.8, 9.61, 1.32], [8.69, 10.06, 4.29], [3.1, 8.71, 1.26], [5.4, 2.58, 1.68], [1.51, 1.93, 5.1], [8.71, 10.52, 1.13], [3.46, 3.3, 10.48], [9.23, 3.85, 9.2], [3.66, 0.19, 5.73], [0.14, 4.06, 5.89], [6.87, 3.28, 3.74], [5.17, 10.29, 0.68], [5.36, 5.36, 1.46], [5.68, 9.0, 5.11], [6.36, 3.37, 7.17], [2.99, 1.46, 1.84]], "Si": [[9.3, 9.2, 5.54], [9.66, 3.13, 10.6], [3.43, 5.64, 5.33], [1.85, 8.85, 2.33], [5.06, 10.09, 6.16], [1.05, 8.23, 7.98], [2.8, 4.74, 9.88], [8.39, 6.47, 2.98], [5.92, 2.09, 3.16], [4.71, 8.77, 0.92]]}}, "density": {"method": "The volume that VASP's r²SCAN+rVV10 gave after the learned potential's quench.", "known_error": "It was 4% from the measured density (root mean square) in 45 oxide glasses and dense films.", "g_per_cm3": 5.35}, "thermal_conductivity": {"method": "Calculated by the harmonic theory of Allen and Feldman, in r²SCAN+rVV10 without spin, by our plane-wave PAW DFT code. That relaxed the cell's atoms again at its volume, to 0.003 eV/Å, and found its force constants by perturbation theory, at 500 eV and Γ. They were interpolated to 4×4×4 wavevectors, with the long-ranged forces of the Born charges. A mode's diffusivity sums its couplings to the others by the heat flux, and we gave that sum's delta function a Gaussian's standard deviation of 1.2 meV, which is four spacings of the lower half of the modes. The modes have Bose–Einstein statistics, and the structure is frozen at every temperature. Anharmonicity, the long free paths of sound waves, any electrons' heat and a film's interfaces are left out.", "known_error": "It usually reads low, and it failed its check on films. For about 55 bulk oxide glasses at room temperature, it gave a median 0.8 of the measured value, and 0.65 to 1.1 for eight in ten. About a quarter of those were measured as diffusivities, which we multiplied by our own heat capacities. For 19 oxide and nitride films the median was 0.8 too, but that range was 0.5 to 1.6, and it predicted the changes between one laboratory's films no better than assuming none. In–Zn and In–Ga–Zn oxides read 0.45 to 0.75, and no oxide of Hf or Zr could be checked. Other temperatures are nearly unchecked, and the cold values can be much lower still, as Si₃N₄'s was at 100 K.", "at_300_k_w_per_m_k": 0.747, "along_x_y_and_z_at_300_k_w_per_m_k": [0.758, 0.736, 0.749], "by_temperature_w_per_m_k": {"100 K": 0.408, "150 K": 0.546, "200 K": 0.639, "250 K": 0.703, "300 K": 0.747, "400 K": 0.804, "500 K": 0.836, "600 K": 0.856}}, "dielectric_response": {"method": "Perturbation theory in r²SCAN+rVV10 by our DFT code, on a shifted 2×2×2 mesh, with the ions' part from the harmonic modes at Γ. One soft mode can dominate that part in a cell.", "known_error": "These weren't themselves checked against measurements. In 356 oxide cells both constants were a median 2% above those of a method in VASP, whose static constant erred by about 25% against measured oxides. That one was 1.6 to 1.8 times too high for five of nine films with much La or Zr, and only 0.4 to 0.6 of the four highest measured constants, those of Nb₂O₅, SrTa₂O₆, LaLuO₃ and a bismuth borate.", "electronic_dielectric_constant": 3.59, "static_dielectric_constant": 13.1, "mean_born_charges_e": {"In": 3.27, "Mg": 2.07, "O": -1.97, "Si": 3.19}}, "run_times": ["r²SCAN+rVV10 relaxation, perturbation theory with a field and Allen–Feldman sums in our DFT code (99 atoms): 458 s on 16 vCPUs (AMD EPYC)."]}